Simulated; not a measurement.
{"material": "amorphous Si₅₃N₄₇ at 2.828 g/cm³", "family": "covalent amorphous films", "design": {"base": "Si", "second": "N", "second_percent": 47, "third": null, "third_percent": 0, "fourth": null, "fourth_percent": 0, "packing": 99}, "nominal_atomic_percent": {"N": 47.0, "Si": 53.0}, "method": "One cell of this glass, which learned potentials quenched from the melt and DFT then relaxed. One cell's values scatter about the glass's. Springs hindered gas molecules from forming while it was hot, and where there is Si they also hinder any O from bonding to C or H. The density is an input. So fast a quench leaves far more dangling bonds than a real film has, and the composition may really crystallise or unmix. VASP then calculated the cells in r²SCAN+rVV10 at one k-point, without spin. A cell counts as relaxed if no force is over 0.15 eV/Å. A learned potential proposes how the ions follow a strain or a field, and directions in which it slides are pinned. That can leave one cell's modulus a fifth too high. The moduli are Voigt's averages, an upper bound. Neighbours are counted within 0.4 Å of the sum of their covalent radii but not across four-membered rings, and their means are over the atoms other than hydrogen. The mean bond length averages each kind of bond's median, and leaves out bonds to hydrogen. The formation energy is from the elements' crystals and molecules, whose runs had their own cutoff and k-meshes, with no correction. The electrons' responses are plain r²SCAN's. The spectrum is of independent electrons on a finer mesh, with the empty bands raised by HSE06's shift. The index is at 633 nm, from ε∞ in a finite field, with that spectrum's dispersion. A defect's absorption can pull a cell's index below √ε∞.", "check_against_measurements": {"summary": "Against measurements on deposited films, at their measured densities, this method's mean error, and its root-mean-square error in a change, were: Young's modulus 15% high and 31% (9 cases, and 4 with no value); index 31% high and 76% (10 cases, and 7 with no value); dielectric constant κ 4% low and 23% (13 cases, and 1 with no value). Over amorphous materials of all sorts, they were 1% high and 2% for 50 bond lengths, and 1% high and 13% for 53 coordination numbers. The index did no better than predicting no change. No formation energy or thermal conductivity was compared.", "properties": {"Young's modulus": {"bar": "missed, with an error in a change of 31%, against a bar of 22% and 143% for predicting no change", "least_change_taken_as_resolved": "37%"}, "dielectric constant κ": {"bar": "missed, with an error in a change of 23%, against a bar of 15% and 40% for predicting no change", "least_change_taken_as_resolved": "27%"}, "mean bond length": {"bar": "missed, with an error in a change of 2.7% among films, against a bar of 2% and 22% for predicting no change", "least_change_taken_as_resolved": "4%"}, "mean coordination number": {"bar": "missed, with an error in a change of 13% (15% among films), against a bar of 10% and 69% for predicting no change", "least_change_taken_as_resolved": "17%"}}, "failed": {"refractive index": "an error in a change of 76%, against a bar of 3.5% and 18% for predicting no change"}}, "atoms_in_the_cell": {"N": 48, "Si": 54}, "density_g_per_cm3": 2.828, "youngs_modulus_gpa": 206.581, "mean_coordination": 3.529, "mean_bond_length_angstrom": 1.873, "formation_energy_ev_per_atom": -0.763, "pressure_gpa": -1.835, "static_dielectric_constant": 10.699, "refractive_index": 2.743, "bulk_modulus_gpa": 137.447, "shear_modulus_gpa": 82.665, "electronic_dielectric_constant": 6.567, "hse06_gap_between_levels_at_gamma_ev": 1.135, "failures": [], "structure_from_the_learned_potential": {"cubic_cell_side_angstrom": 10.873, "positions_angstrom": {"N": [[8.188, 7.379, 4.183], [2.864, 1.506, 4.296], [6.593, 3.85, 0.849], [1.899, 2.326, 1.739], [5.264, 0.145, 4.563], [8.529, 4.843, 10.097], [3.692, 9.3, 7.186], [10.021, 6.946, 0.573], [0.631, 5.192, 6.406], [1.568, 2.482, 6.875], [0.161, 3.895, 8.948], [7.918, 7.606, 9.878], [8.594, 0.519, 7.758], [7.254, 10.285, 9.835], [6.43, 8.981, 2.843], [9.99, 9.271, 8.905], [4.495, 0.188, 9.5], [5.33, 8.461, 0.369], [3.957, 1.196, 6.886], [2.799, 3.837, 10.828], [6.731, 1.949, 6.379], [1.301, 7.888, 7.62], [3.965, 8.013, 3.127], [1.712, 10.707, 8.255], [10.692, 7.725, 5.441], [3.576, 3.818, 5.498], [3.301, 6.824, 5.826], [8.12, 8.462, 7.084], [0.893, 5.096, 1.746], [5.212, 5.556, 4.341], [1.759, 7.754, 1.129], [2.679, 4.743, 8.022], [7.433, 6.38, 1.504], [3.012, 4.699, 2.92], [9.799, 6.417, 8.093], [4.92, 2.586, 2.957], [8.707, 3.656, 7.549], [4.357, 5.94, 9.794], [5.545, 8.131, 8.741], [7.555, 5.822, 6.211], [1.58, 6.276, 10.048], [7.0, 2.274, 9.242], [4.14, 10.656, 1.98], [5.807, 8.139, 5.511], [5.664, 1.337, 0.525], [7.815, 10.115, 5.031], [5.207, 5.171, 7.176], [6.143, 10.332, 7.086]], "Si": [[5.488, 0.781, 6.213], [8.613, 4.433, 5.961], [0.172, 6.79, 6.911], [0.691, 1.144, 7.621], [2.225, 7.969, 2.76], [9.791, 8.166, 1.836], [4.08, 0.646, 0.333], [7.824, 2.128, 7.71], [0.878, 9.198, 8.752], [3.454, 10.828, 8.05], [0.253, 2.219, 9.636], [9.532, 4.732, 8.696], [6.184, 0.814, 9.863], [8.194, 2.177, 3.145], [6.217, 2.41, 1.733], [8.471, 6.383, 0.086], [6.298, 9.653, 4.418], [3.569, 5.189, 6.625], [6.153, 4.958, 5.705], [7.842, 10.172, 6.769], [2.508, 8.307, 6.45], [5.597, 5.287, 8.812], [7.115, 2.991, 5.013], [4.27, 0.962, 3.393], [9.9, 7.056, 4.032], [1.197, 4.029, 7.556], [8.963, 10.683, 9.384], [4.366, 7.674, 9.973], [1.161, 10.073, 3.015], [10.739, 4.802, 4.825], [7.06, 3.86, 10.067], [8.903, 0.116, 3.981], [10.051, 10.427, 1.888], [8.966, 7.886, 8.512], [7.693, 7.782, 2.572], [9.554, 1.238, 0.225], [2.259, 2.127, 0.038], [4.261, 4.071, 3.879], [0.746, 6.371, 0.665], [2.963, 2.235, 5.891], [10.484, 2.509, 4.105], [5.317, 8.847, 7.21], [1.495, 1.501, 3.198], [2.216, 4.001, 1.578], [7.544, 7.446, 5.767], [10.629, 0.507, 5.555], [7.131, 4.833, 2.202], [4.926, 9.039, 1.991], [6.604, 8.717, 10.02], [2.103, 7.979, 10.3], [4.507, 7.126, 4.566], [2.81, 5.145, 9.699], [0.768, 9.232, 5.169], [1.549, 5.654, 3.312]]}}, "structure_relaxed_by_dft": {"cubic_cell_side_angstrom": 10.873, "positions_angstrom": {"N": [[8.19, 7.425, 4.175], [2.872, 1.51, 4.307], [6.62, 3.839, 0.885], [1.961, 2.31, 1.741], [5.257, 0.142, 4.584], [8.503, 4.86, 10.094], [3.682, 9.313, 7.188], [10.02, 6.92, 0.582], [0.657, 5.23, 6.39], [1.553, 2.491, 6.869], [0.147, 3.887, 8.931], [7.907, 7.611, 9.877], [8.559, 0.527, 7.795], [7.25, 10.283, 9.861], [6.427, 9.003, 2.839], [9.985, 9.276, 8.924], [4.49, 0.209, 9.508], [5.304, 8.457, 0.367], [3.944, 1.206, 6.889], [2.793, 3.808, 10.793], [6.73, 1.952, 6.376], [1.29, 7.905, 7.622], [3.972, 8.005, 3.123], [1.698, 10.709, 8.265], [10.686, 7.786, 5.431], [3.576, 3.824, 5.488], [3.319, 6.856, 5.839], [8.105, 8.47, 7.102], [0.924, 5.059, 1.758], [5.219, 5.561, 4.35], [1.772, 7.686, 1.105], [2.688, 4.722, 8.001], [7.388, 6.399, 1.498], [3.09, 4.702, 2.873], [9.787, 6.42, 8.083], [4.942, 2.572, 2.978], [8.665, 3.663, 7.573], [4.334, 5.936, 9.757], [5.529, 8.144, 8.743], [7.56, 5.836, 6.185], [1.556, 6.25, 10.019], [6.976, 2.275, 9.25], [4.163, 10.664, 1.989], [5.805, 8.147, 5.507], [5.655, 1.344, 0.537], [7.805, 10.098, 5.045], [5.211, 5.156, 7.159], [6.134, 10.336, 7.095]], "Si": [[5.48, 0.786, 6.229], [8.676, 4.445, 5.958], [0.161, 6.818, 6.885], [0.666, 1.162, 7.637], [2.22, 7.968, 2.731], [9.791, 8.16, 1.831], [4.081, 0.641, 0.354], [7.809, 2.133, 7.721], [0.872, 9.202, 8.758], [3.442, 10.843, 8.053], [0.253, 2.213, 9.65], [9.524, 4.736, 8.692], [6.182, 0.813, 9.874], [8.176, 2.061, 3.181], [6.252, 2.378, 1.769], [8.46, 6.398, 0.094], [6.29, 9.654, 4.424], [3.551, 5.209, 6.6], [6.176, 4.952, 5.694], [7.834, 10.178, 6.779], [2.485, 8.34, 6.432], [5.547, 5.21, 8.805], [7.16, 2.995, 5.021], [4.274, 0.96, 3.417], [9.918, 7.051, 4.023], [1.182, 4.045, 7.531], [8.959, 10.697, 9.403], [4.357, 7.667, 9.956], [1.212, 10.042, 2.978], [10.747, 4.861, 4.803], [7.056, 3.851, 10.089], [8.938, 0.053, 4.004], [10.094, 10.406, 1.875], [8.96, 7.887, 8.514], [7.691, 7.807, 2.564], [9.53, 1.263, 0.258], [2.261, 2.097, 0.031], [4.287, 4.06, 3.876], [0.744, 6.316, 0.663], [2.949, 2.245, 5.891], [10.49, 2.482, 4.065], [5.306, 8.856, 7.207], [1.516, 1.469, 3.184], [2.262, 3.992, 1.566], [7.553, 7.464, 5.758], [10.6, 0.56, 5.593], [7.134, 4.862, 2.219], [4.92, 9.038, 2.001], [6.595, 8.719, 10.025], [2.083, 7.941, 10.285], [4.513, 7.129, 4.561], [2.78, 5.121, 9.671], [0.78, 9.319, 5.142], [1.6, 5.622, 3.339]]}}, "run_times": ["melt and quenches on learned NEPs in LAMMPS, and an anneal on PET-MAD-S 1.6, 6 runs (98 to 102 atoms): 4,062 to 4,624 s each on 4 vCPUs (AMD EPYC).", "r²SCAN+rVV10 relaxation in VASP, 6 runs (98 to 102 atoms): 312 to 799 s each on 16 vCPUs (AMD EPYC).", "r²SCAN response to a field in VASP, 4 runs (98 to 102 atoms): 774 to 1,864 s each on 16 vCPUs (AMD EPYC, Intel Xeon).", "r²SCAN+rVV10 force constants in VASP, 4 runs (98 to 102 atoms): 551 to 814 s each on 16 vCPUs (AMD EPYC).", "r²SCAN+rVV10 elastic constants in VASP, 6 runs (98 to 102 atoms): 568 to 1,438 s each on 16 vCPUs (AMD EPYC, Intel Xeon).", "HSE06 levels in VASP, 4 runs (98 to 102 atoms): 99 to 131 s each on 16 vCPUs (AMD EPYC, Intel Xeon).", "r²SCAN optical spectrum in VASP, 4 runs (98 to 102 atoms): 309 to 546 s each on 16 vCPUs (AMD EPYC, Intel Xeon)."]}